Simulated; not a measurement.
{"formula": "Sc4SiS2", "space_group": "Cmcm", "property": "plasma frequency and Fermi velocity", "method": {"name": "r²SCAN", "program": "The DFT code and BoltzTraP2 26.3.1", "known_error": "In our tests on 28 metals, its plasma frequencies missed the measured ones by 13% in the median and were mostly too high, most of all in the magnets Fe and FeSn, at 1.7 and 2.6 times the measured."}, "notes": ["BoltzTraP2 interpolated the bands from 949 irreducible k-points. The sums over the Fermi surface are at 300 K, without spin–orbit coupling. The plasma frequency is Drude's, unscreened. All electrons are taken to have one mean free path λ, which isn't calculated. Correlations that make electrons heavier are left out."], "values": {"plasma_frequency_eV": 2.38, "rms_fermi_velocity_1e5_m_per_s": 2.53, "resistivity_times_mean_free_path_1e-16_ohm_m2": 23.6, "lowest_plasma_frequency_eV": 1.95, "highest_plasma_frequency_eV": 2.71, "resistivity_times_mean_free_path_along_best_axis_1e-16_ohm_m2": 18.6, "resistivity_times_mean_free_path_along_worst_axis_1e-16_ohm_m2": 30.2}, "structure": {"cell": {"a": 3.715, "b": 11.956, "c": 12.155}, "sites": [["Sc", "4a", 0, 0, 0], ["Sc", "4c", 0, 0.4469, 0.25], ["Sc", "8f", 0, 0.2728, 0.6237], ["Si", "4c", 0, 0.108, 0.25], ["S", "8f", 0, 0.3643, 0.0608]], "relaxed_in": "r²SCAN", "starting_structure": "a calculated one from the Alexandria database"}, "ground_state": {"method": "r²SCAN", "program": "dft", "energy_above_hull_meV_per_atom": 35, "magnetic_order": "none"}, "notes_on_the_results": {"notes": ["The plasma frequency is 2.71 eV along a, 2.43 along b and 1.95 along c, with a root mean square of 2.38.", "The resistivity times λ is 18.6 × 10⁻¹⁶ Ω m² along a, 24.8 along b and 30.2 along c, with a harmonic mean of 23.6."]}, "run_times": {"this_property": ["r²SCAN single point with band energies, 7 runs (14 atoms, 192 k-points): from 10 s (bands at 68 k-points) to 40 s (bands at 949 k-points) on 16 vCPUs (AMD EPYC), summing to 2.6 min.", "BoltzTraP2, band interpolation and Boltzmann transport, 4 runs (14 atoms, 8 bands): from 3 s (68 irreducible k-points) to 6 s (949 irreducible k-points) on 4 vCPUs, summing to 15 s.", "Together these used 43 vCPU-minutes."]}}